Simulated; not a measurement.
{"formula": "KNaZrCl6", "space_group": "P-31c", "property": "band gap", "method": {"name": "HSE06, without phonons or spin–orbit coupling, but for the values that name the coupling", "program": "dft"}, "notes": ["HSE06's band edges were sought on its k-mesh, at points where the ground state's bands lie at or near their edges, and where its own levels pointed to a narrower gap. So a place that symmetry doesn't fix is usually taken from those bands, and is only rough.", "Coordinates of k are in the reciprocal axes of the conventional cell."], "values": {"band_gap_eV": 5.15, "gap_type": "indirect, but nearly direct", "valence_top_at": "near k = (0.36, 0, 0)", "conduction_bottom_at": "Γ", "least_direct_gap_eV": 5.17, "least_direct_gap_at": "M", "band_gap_with_spin_orbit_eV": 5.13}, "structure": {"cell": {"a": 6.894, "c": 12.684}, "sites": [["K", "2b", 0, 0, 0], ["Na", "2c", "1/3", "2/3", 0.25], ["Zr", "2d", "2/3", "1/3", 0.25], ["Cl", "12i", 0.031, 0.3842, 0.6368]], "relaxed_in": "r²SCAN+rVV10", "starting_structure": "a calculated one from the Alexandria database"}, "ground_state": {"method": "r²SCAN+rVV10", "program": "dft", "energy_above_hull_meV_per_atom": 17, "band_gap_eV": 4.22, "magnetic_order": "none"}, "notes_on_the_results": {"notes": ["The gap with spin–orbit coupling is HSE06's, less the 0.02 eV that the coupling takes from the gap in r²SCAN on this structure."], "on_the_method": {"known_error": "In our tests on ten ionic halides to which it gave 4 to 6 eV, HSE06 was 1.1 to 2.6 eV narrower than the measured band gap."}}, "run_times": {"this_property": ["HSE06 single point with band energies (18 atoms, 12 k-points, bands at 5 k-points): 27 s on 16 vCPUs (AMD EPYC).", "r²SCAN single point, 2 runs (18 atoms): 13 s (32 k-points) and 17 s (75 k-points) on 4 vCPUs (Intel Xeon).", "r²SCAN single point with band energies, 2 runs (18 atoms, 32 k-points): 4 s (bands at 25 k-points) and 6 s (bands at 50 k-points) on 16 vCPUs (AMD EPYC).", "r²SCAN+SOC single point with band energies (18 atoms, 32 k-points, with a search for the band edges over many further k-points): 8 s on 16 vCPUs (AMD EPYC).", "Together these used 14 vCPU-minutes.", "Of these, the runs added for a study of the band edges with spin–orbit coupling (methods run: r²SCAN, r²SCAN+SOC) used 6.8 vCPU-minutes.", "A calculation may also rest on runs that weren't added for it."]}}